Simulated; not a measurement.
{"formula": "ZrSiS", "space_group": "P4/nmm", "property": "plasma frequency and Fermi velocity", "method": {"name": "r²SCAN", "program": "The DFT code and BoltzTraP2 26.3.1", "known_error": "In our tests on 28 metals, its plasma frequencies missed the measured ones by 13% in the median and were mostly too high, most of all in the magnets Fe and FeSn, at 1.7 and 2.6 times the measured."}, "caution": "Some of these results are doubtful; see the notes after them.", "structure": {"origin_choice": 2, "cell": {"a": 3.549, "c": 8.145}, "sites": [["Zr", "2c", 0.25, 0.25, 0.2684], ["Si", "2a", 0.75, 0.25, 0], ["S", "2c", 0.25, 0.25, 0.6228]], "relaxed_in": "r²SCAN", "starting_structure": "a measured one from the Crystallography Open Database"}, "values": {"plasma_frequency_eV": null, "rms_fermi_velocity_1e5_m_per_s": null, "resistivity_times_mean_free_path_1e-16_ohm_m2": null}, "measured": ["The measured plasma energy is 1.08 eV, along c, by polarised reflectivity (quoted by Ebad-Allah et al., arXiv:2208.05177, 2022).", "The measured plasma energy is 2.98 eV, in the basal plane, at 300 K, from a fit to optical conductivity, on a single crystal (Schilling et al., arXiv:1707.09620, 2017)."], "ground_state": {"method": "r²SCAN", "program": "dft", "energy_above_hull_meV_per_atom": 0, "magnetic_order": "none"}, "notes_on_the_results": {"notes": ["BoltzTraP2 interpolated the bands from 1176 irreducible k-points. The sums over the Fermi surface are at 300 K, without spin–orbit coupling. The plasma frequency is Drude's, unscreened. All electrons are taken to have one mean free path λ, which isn't calculated. Correlations that make electrons heavier are left out. The figures below failed a check, so they are only a guide, and aren't given as values.", "The plasma frequency is 2.52 eV in the ab plane and 1.01 along c, with a root mean square of 2.14. The root-mean-square velocity is 5.21 × 10⁵ m/s.", "The resistivity times λ is 45.6 × 10⁻¹⁶ Ω m² in the ab plane and 197 along c, with a harmonic mean of 61.2.", "These figures aren't settled: between the two densest k-meshes that were used, the lowest, the middle and the highest plasma frequency differ by 0.02, 0.41 and 0.41 eV, and their root mean square by 15%.", "These figures fail our check of the slopes at some points, where the interpolated ones are about 15% too shallow."]}, "run_times": {"this_property": ["r²SCAN single point with band energies, 5 runs (6 atoms, 432 k-points): from 3 s (bands at 75 k-points) to 17 s (bands at 320 k-points) on 4 vCPUs, summing to 48 s.", "r²SCAN single point with band energies, 2 runs (6 atoms, 432 k-points): 5 s (bands at 455 k-points) and 30 s (bands at 1,176 k-points) on 16 vCPUs (Intel Xeon).", "BoltzTraP2, band interpolation and Boltzmann transport, 4 runs (6 atoms, 3 bands): from 3 s (75 irreducible k-points) to 10 s (1,176 irreducible k-points) on 4 vCPUs (AMD EPYC), summing to 21 s.", "Together these used 14 vCPU-minutes."]}}